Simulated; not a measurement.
{"formula": "BaCaSiO4", "space_group": "P2_1/m", "property": "orbital make-up of the electronic states", "method": {"name": "r²SCAN, with Löwdin's projections of the states", "program": "our DFT code", "known_error": "In our tests on 61 crystals, our DFT code and VASP agreed within 0.05 eV on a centre and 1 point on a share nine times in ten, but another choice of orbitals often changes a share by 10 to 60% of itself, and typically moves a centre by 0.1 eV, or by 0.3 for an early metal's d and 0.7 for a metal's p."}, "notes": ["Our DFT code projects the states on free atoms' orbitals, made orthogonal by Löwdin's method, and our own script averages over energy, so counts and shares are approximate.", "A shell's centre is the mean energy of the middle 80% of its filled states, over all its element's atoms, and its marks are the means around their 10% and 90% points. Its count includes its share of the bonds, so a formally empty shell has one too.", "What a shell has below the lowest energy that is counted, as in the 2s bands of N, O and F, is left out, so its count can be short.", "Energies are from the valence-band top, and states are counted down to −12 eV, or −17 for Ba 5p. A shell may have gaps between its marks, so its centre is a mean and needn't be a level. Weight in a distant band can pull a mark far out, and the centre too.", "The shares of the highest filled and the lowest empty state are means over any states that are degenerate with them. Those within 0.3 eV can differ, since a flatter band nearby can outweigh that state.", "The empty d shells of Ba and Ca are projected on for the shares, and not for the counts.", "The d shells of Ba and Ca are wide enough to take in part of the neighbours' states, so their weight in the filled states can be too high.", "These states are calculated without spin–orbit coupling, which would split Ba 5p.", "The remaining notes are on the crystal's structure and ground state.", "The gap in r²SCAN is typically 20 to 30% too narrow, by our tests."], "caution": "Some of these results are doubtful; see the notes after them.", "structure": {"cell": {"a": 5.509, "b": 5.715, "c": 7.1, "beta": 108.7}, "sites": [["Ba", "2e", 0.1985, 0.25, 0.4242], ["Ca", "2e", 0.2996, 0.25, 0.9666], ["Si", "2e", 0.7393, 0.25, 0.8214], ["O", "2e", 0.9181, 0.25, 0.0525], ["O", "2e", 0.9212, 0.25, 0.6783], ["O", "4f", 0.4549, 0.5241, 0.2231]], "relaxed_in": "r²SCAN", "starting_structure": "a calculated one from the Alexandria database"}, "values": {"filled_shells": {"Ba 5p": {"electrons_per_atom": 5.9, "centre_eV": -10.47, "lower_mark_eV": -10.7, "upper_mark_eV": -9.4}, "Si 3p": {"electrons_per_atom": 0.9, "centre_eV": -3.32, "lower_mark_eV": -4.0, "upper_mark_eV": -2.5}, "O 2p": {"electrons_per_atom": 5.3, "centre_eV": -1.8, "lower_mark_eV": -4.1, "upper_mark_eV": -0.4}}, "shares_within_0.3_eV_of_the_valence_band_top_percent": {"O 2p": 95, "Ba 5d": 2, "Ca 3d": 1, "the rest": 2}, "shares_within_0.3_eV_of_the_conduction_band_bottom_percent": {"Ba 5d": 24, "Ca 3d": 14, "O 2p": 4, "the rest": 57}, "shares_of_the_highest_filled_state_percent": {"O 2p": 97, "Ca 3d": 1, "the rest": 1}, "shares_of_the_lowest_empty_state_percent": {"Ba 5d": 17, "Ca 3d": 10, "O 2p": 3, "the rest": 70}}, "ground_state": {"method": "r²SCAN", "program": "our DFT code", "energy_above_hull_meV_per_atom": 50, "magnetic_order": "none"}, "notes_on_the_results": {"notes": ["The highest energy at which Ba 5p holds most of the states is −10.24 eV, and the next band begins 4.90 eV above that.", "The rest of the states lies in shells that aren't named, such as most elements' outer s, or in no orbital, as between the atoms. At the conduction-band bottom it is so large that the named shells are a poor description. Most metals' empty p shells aren't projected on, so their neighbours' counts and shares take in part of that weight."]}, "run_times": {"this_property": ["Our DFT code, r²SCAN single point with density of states, 2 runs (14 atoms, 100 k-points, 990-point k-mesh for the density of states): 28 to 32 s each on 16 vCPUs (AMD EPYC).", "Of these, the runs added for the analysis of the shells (methods run: r²SCAN) used 8.5 vCPU-minutes.", "Of these, the runs added for the analysis of the band edges (methods run: r²SCAN) used 7.5 vCPU-minutes.", "A calculation may also rest on runs that weren't added for it."]}}